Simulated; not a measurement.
{"formula": "Sc3RuIr2Ge3", "space_group": "Amm2", "property": "plasma frequency and Fermi velocity", "method": {"name": "r²SCAN", "program": "The DFT code and BoltzTraP2 26.3.1", "known_error": "In our tests on 28 metals, its plasma frequencies missed the measured ones by 13% in the median and were mostly too high, most of all in the magnets Fe and FeSn, at 1.7 and 2.6 times the measured."}, "notes": ["BoltzTraP2 interpolated the bands from 248 irreducible k-points. The sums over the Fermi surface are at 300 K, without spin–orbit coupling. The plasma frequency is Drude's, unscreened. All electrons are taken to have one mean free path λ, which isn't calculated. Correlations that make electrons heavier are left out."], "caution": "Some of these results are doubtful; see the notes after them.", "structure": {"cell": {"a": 3.759, "b": 11.605, "c": 6.74}, "sites": [["Sc", "2a", 0, 0, 0], ["Sc", "4d", 0, 0.2072, 0.3797], ["Ru", "2b", 0.5, 0, 0.3436], ["Ir", "4e", 0.5, 0.1236, 0.712], ["Ge", "2a", 0, 0, 0.5843], ["Ge", "4e", 0.5, 0.1659, 0.0891]], "relaxed_in": "r²SCAN", "starting_structure": "a calculated one from the Open Quantum Materials Database"}, "values": {"plasma_frequency_eV": 4.53, "rms_fermi_velocity_1e5_m_per_s": 6.18, "resistivity_times_mean_free_path_1e-16_ohm_m2": 15.4, "lowest_plasma_frequency_eV": 1.66, "highest_plasma_frequency_eV": 7.47, "resistivity_times_mean_free_path_along_best_axis_1e-16_ohm_m2": 5.84, "resistivity_times_mean_free_path_along_worst_axis_1e-16_ohm_m2": 92.6}, "ground_state": {"method": "r²SCAN", "program": "dft", "energy_above_hull_meV_per_atom": 6, "magnetic_order": "none"}, "notes_on_the_results": {"notes": ["The plasma frequency is 7.47 eV along a, 1.76 along c and 1.66 along b, with a root mean square of 4.53. On their own k-mesh, these sums have 0.34 states per eV and atom at the Fermi level.", "The resistivity times λ is 5.84 × 10⁻¹⁶ Ω m² along a, 80.3 along c and 92.6 along b, with a harmonic mean of 15.4.", "Its free electrons move almost only along one direction. Such a metal often opens a gap by a Peierls distortion, which needs a larger cell or less symmetry than the relaxation allows."]}, "run_times": {"this_property": ["r²SCAN single point with band energies (9 atoms, 324 k-points, bands at 92 k-points): 29 s on 4 vCPUs (AMD EPYC).", "r²SCAN single point with band energies, 2 runs (9 atoms, 324 k-points): 16 s (bands at 248 k-points) and 23 s (bands at 320 k-points) on 16 vCPUs (AMD EPYC).", "BoltzTraP2, band interpolation and Boltzmann transport, 2 runs (9 atoms, 5 bands): 4 s (248 irreducible k-points) and 5 s (92 irreducible k-points) on 4 vCPUs (AMD EPYC).", "Together these used 13 vCPU-minutes."]}}